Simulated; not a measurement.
{"formula": "YScCS", "space_group": "P6_3mc", "property": "electric field gradients and quadrupole couplings", "method": {"name": "r²SCAN", "program": "dft", "known_error": "In our tests on 74 crystals, 83 quadrupole couplings of various elements lay typically 10% from the measured ones, and within 25% four times in five, though small ones can be far off."}, "notes": ["The gradients are for atoms at rest. Vzz is the tensor's principal value of largest size. A coupling is the size of eQVzz/h, for the isotope's tabulated quadrupole moment Q (Stone, IAEA, INDC(NDS)-0833, 2021)."], "caution": "The crystal's structure or ground state is in some doubt; see the notes after the results.", "structure": {"cell": {"a": 3.584, "c": 12.419}, "sites": [["Y", "2b", "1/3", "2/3", 0], ["Sc", "2b", "1/3", "2/3", 0.2936], ["C", "2a", 0, 0, 0.3915], ["S", "2b", "1/3", "2/3", 0.6555]], "relaxed_in": "r²SCAN", "starting_structure": "a calculated one from the Open Quantum Materials Database"}, "values": {"sites": {"Y": {"Vzz_1e21_V_per_m2": 0.0}, "Sc": {"Vzz_1e21_V_per_m2": 0.156, "asymmetry": 0.0, "Vzz_axis": "along c", "isotope": "45Sc", "quadrupole_coupling_size_MHz": 0.832, "highest_NQR_line_MHz": 0.178}, "C": {"Vzz_1e21_V_per_m2": 0.33, "asymmetry": 0.0}, "S": {"Vzz_1e21_V_per_m2": 1.72, "asymmetry": 0.0, "isotope": "33S", "quadrupole_coupling_size_MHz": 2.88, "highest_NQR_line_MHz": 1.44}}}, "ground_state": {"method": "r²SCAN", "program": "dft", "energy_above_hull_meV_per_atom": 52, "magnetic_order": "none"}, "notes_on_the_results": {"notes": ["At Y, Vzz is under 0.005 in size, and is counted as zero.", "The remaining notes are on the crystal's structure and ground state.", "In r²SCAN, a gap as narrow as this crystal's is often half the real one, or less."]}, "run_times": {"this_property": ["r²SCAN single point with electric field gradients (8 atoms, 363 k-points): 11 s on 4 vCPUs (Intel Xeon)."]}}